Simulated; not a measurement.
{"formula": "Zn4P6ON12", "space_group": "I-43m", "property": "point defect", "of": {"defect": "Zn on N's site"}, "method": {"name": "HSE06 supercell at one k-point, with the atoms held where r²SCAN left them after a search in PBEsol, and corrected for its size", "program": "VASP 6.6.1, with our DFT code for the band gap and the permittivities, and pydefect 0.10.1 for the correction", "known_error": "This sort of defect wasn't checked systematically, but donors' levels deeper than 0.1 eV were 0.3 eV from measured ones on average, and anion vacancies' 0.5 eV."}, "notes": ["The remaining notes are on the crystal's structure and ground state.", "The gap in r²SCAN is typically 20 to 30% too narrow, by our tests."], "caution": "Some of these results are doubtful; see the notes after them.", "values": {"host_band_gap_eV": 4.64, "stable_charges": [3, 1, -1, -3], "further_charges_may_be_stable": true, "transition_levels": [{"charges": "+3/+1", "above_valence_band_eV": 2.28, "below_conduction_band_eV": 2.36}, {"charges": "+1/-1", "above_valence_band_eV": 2.97, "below_conduction_band_eV": 1.67}, {"charges": "-1/-3", "above_valence_band_eV": 4.55, "below_conduction_band_eV": 0.08}]}, "structure": {"cell": {"a": 8.023}, "sites": [["Zn", "8c", 0.1483, 0.1483, 0.1483], ["P", "12d", 0.25, 0.5, 0], ["O", "2a", 0, 0, 0], ["N", "24g", 0.1374, 0.1374, 0.4015]], "relaxed_in": "r²SCAN", "starting_structure": "a calculated one from the Materials Project"}, "ground_state": {"method": "r²SCAN", "program": "our DFT code", "energy_above_hull_meV_per_atom": 0, "magnetic_order": "none"}, "notes_on_the_results": {"notes": ["Charges from +3 to −3 were calculated, in a supercell of 92 atoms whose images lie 11.3 Å apart. There, at one mean-value k-point, away from Γ, VASP relaxed 23 defect structures with PBEsol, and then, with r²SCAN, the best at each charge that the defect held. A relaxation stops, often at its first step in the second functional, once it is predicted to gain under 4 meV more in the first or 8 meV in the second, and that gain is counted. One that runs out of steps may have up to 50 meV left. The size correction (after Kumagai and Oba) uses a static permittivity of 8.6.", "VASP then ran HSE06 on seven of the defect's structures and on the perfect cell, with the atoms held. Those are the states that were stable in r²SCAN or might become so, and the hybrid hasn't tested any other charge. The valence-band top is the perfect cell's highest level, moved by r²SCAN's step from its k-point to the true top, and the gap of 4.6 eV is HSE06's by our DFT code.", "As the Fermi level rises through the gap, the defect's charge goes from +3 to +1, then −1, then −3. (+3/+1) lies 2.28 eV above the valence-band top and 2.36 eV below the conduction-band bottom. It takes more than one electron at once (negative U), and there the charge +2 lies 0.25 eV higher. (+1/−1) lies 2.97 eV above the valence-band top and 1.67 eV below the conduction-band bottom. It takes more than one electron at once (negative U), and there the charge 0 lies 0.26 eV higher. (−1/−3) lies 4.55 eV above the valence-band top and 0.08 eV below the conduction-band bottom. It takes more than one electron at once (negative U), and there the charge −2 lies 0.12 eV higher.", "Counting from the valence-band top, the study from r²SCAN's energies, in the same gap, has (+3/+1) at 2.25 eV; (+1/−1) at 2.85 eV; (−1/−3) at 4.56 eV.", "At a charge of −3, it has 2 N at 2.17 Å, 1 Zn at 2.50 Å and 2 P at 2.59 Å, where N had 2 P at 1.63 Å and 1 Zn at 2.03 Å (of which 1 Zn is now 2.71 Å away), and lies 1.8 Å off the site, and one Zn atom has moved 0.9 Å off its site. At a charge of −1, it has 2 N at 2.16 Å, 1 Zn at 2.21 Å and 2 P at 2.31 Å, where N had 2 P at 1.63 Å and 1 Zn at 2.03 Å, and lies 1.0 Å off the site, and one Zn atom has moved 1.2 Å off its site. At a charge of +1, it has 2 N at 2.18 Å, 2 P at 2.28 Å and 1 Zn at 2.60 Å, where N had 2 P at 1.63 Å and 1 Zn at 2.03 Å, and lies 0.9 Å off the site, and one Zn atom has moved 1.2 Å away from the defect's site. At a charge of +3, it has 1 O at 1.96 Å and 2 N at 1.98 Å, where N had 2 P at 1.63 Å and 1 Zn at 2.03 Å (of which 1 Zn is now 2.65 Å away and 2 P are now 3.28 Å away), and lies 2.1 Å off the site, and one Zn atom has moved 2.8 Å away from the defect's site.", "At a charge of +3 and −1 at least one starting structure didn't settle, or rearranged the whole cell, and is left out. That near the conduction-band bottom, and at so high a charge, (−1/−3) may not lie in the gap at all, given the error of the correction for the cell's size.", "No charge more positive than +3 was calculated, though it may reach one, so a level may be missing. At a charge of +3 it has moved so far that it is really an interstitial beside a vacancy. Only the nearest neighbours are listed, so longer bonds may be left out.", "HSE06 often makes so wide a gap too narrow, by a few tenths of an eV or, in the widest, by over 2 eV, so levels may lie further from one edge or both than is given, and one just inside the true gap may be missed."]}, "run_times": {"this_property": ["Our DFT code, r²SCAN single point (23 atoms, 32 k-points): 6 s on 4 vCPUs (Intel Xeon 6975P-C).", "Our DFT code, HSE06 single point with band energies (23 atoms, 3×3×3 k-mesh, bands at 4 k-points): 37 s on 16 vCPUs (AMD EPYC).", "Our DFT code, r²SCAN single point with band energies (23 atoms, 5×5×5 k-mesh, bands at 4 k-points): 12 s on 4 vCPUs (Intel Xeon 6975P-C).", "Our DFT code, r²SCAN DFPT Γ-point phonons, permittivity and Born charges with their ground state (23 atoms, 32 k-points, further k-points of its own for the field's response): 49 s on 16 vCPUs (AMD EPYC).", "pydefect, finite-size charge corrections, 32 runs: 2 to 4 s each on 4 vCPUs, summing to 78 s.", "Its runs, timed or not, include those on the perfect crystal, and the semilocal search for the defect's structures."]}}